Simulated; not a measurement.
{"formula": "TiIBr", "space_group": "Pmn2_1", "property": "electric field gradients and quadrupole couplings", "method": {"name": "r²SCAN+U+rVV10 (U = 1.4 eV on Ti)", "program": "dft", "known_error": "In our tests on 74 crystals, none a known magnet or with a U, 83 quadrupole couplings lay typically 10% from the measured ones, but small ones can be far off, and in four salts with nearly degenerate d orbitals Fe's Mössbauer splittings were mostly 1.6 to 3 times too large."}, "notes": ["The gradients are for atoms at rest. Vzz is the tensor's principal value of largest size. A coupling is the size of eQVzz/h, for the isotope's tabulated quadrupole moment Q (Stone, IAEA, INDC(NDS)-0833, 2021). A site's number counts its element's sites in the structure's order.", "Spin–orbit coupling is left out, which can move the gradients at and beside I. In our tests it moved some heavy elements' by next to nothing, and Bi's in Bi₂Se₃ by over half.", "The gradients are those of the magnetic state, whose order, uneven filling of the orbitals or slight distortion can give a site a gradient or an asymmetry that the structure's symmetry forbids. Where it makes a site's atoms differ, the largest is given. An NQR line leaves out the hyperfine field of that order, which would split it.", "The remaining notes are on the crystal's structure and ground state.", "In our tests on five chlorides and bromides, the gap in r²SCAN with a U was up to 1.5 eV too narrow.", "r²SCAN+U+rVV10 can choose the wrong magnetic order, or give one to a crystal that really has none."], "caution": "Some of these results are doubtful; see the notes after them.", "structure": {"cell": {"a": 4.069, "b": 6.954, "c": 13.209}, "sites": [["Ti", "2a", 0, -0.0593, -0.0024], ["Ti", "2a", 0, 0.5467, 0.5], ["I", "2a", 0, 0.2835, 0.8689], ["I", "2a", 0, 0.8885, 0.6285], ["Br", "2a", 0, 0.2182, 0.3879], ["Br", "2a", 0, 0.6112, 0.1097]], "relaxed_in": "r²SCAN+U+rVV10 (U = 1.4 eV on Ti)", "starting_structure": "a calculated one from the Open Quantum Materials Database"}, "values": {"sites": {"Ti1": {"Vzz_1e21_V_per_m2": 4.27, "asymmetry": 0.31, "isotope": "49Ti", "quadrupole_coupling_size_MHz": 25.5, "highest_NQR_line_MHz": 5.42}, "Ti2": {"Vzz_1e21_V_per_m2": 4.29, "asymmetry": 0.31, "isotope": "49Ti", "quadrupole_coupling_size_MHz": 25.6, "highest_NQR_line_MHz": 5.44}, "I1": {"Vzz_1e21_V_per_m2": -1.42, "asymmetry": 0.6, "isotope": "127I", "quadrupole_coupling_size_MHz": 23.5, "highest_NQR_line_MHz": 6.66}, "I2": {"Vzz_1e21_V_per_m2": -1.31, "asymmetry": 0.49, "isotope": "127I", "quadrupole_coupling_size_MHz": 21.8, "highest_NQR_line_MHz": 6.28}, "Br1": {"Vzz_1e21_V_per_m2": 2.94, "asymmetry": 0.88, "Vzz_axis": "along a", "isotope": "79Br", "quadrupole_coupling_size_MHz": 22.0, "highest_NQR_line_MHz": 12.3}, "Br2": {"Vzz_1e21_V_per_m2": 2.95, "asymmetry": 0.99, "isotope": "79Br", "quadrupole_coupling_size_MHz": 22.0, "highest_NQR_line_MHz": 12.7}}}, "ground_state": {"method": "r²SCAN+U+rVV10", "program": "dft", "energy_above_hull_meV_per_atom": 7, "magnetic_order": "antiferromagnetic"}, "notes_on_the_results": {"notes": ["By Löwdin's projections, Br1's p orbital along the axis of Vzz holds 1.82 electrons, and the two across it 1.84 each on average; Br2's p orbital along the axis of Vzz holds 1.82 electrons, and the two across it 1.84 each on average. These counts move charge from anions to cations, so they compare only between sites with like neighbours, and to about 0.03 electron. In our tests an imbalance of under 0.2 electron followed the gradient poorly.", "Where the asymmetry is near 1, Vzz's sign and axis say little.", "The remaining notes are on the crystal's structure and ground state.", "The crystal's relaxation moved far from the starting structure.", "The electrons with a U may settle in several states, and this is the lowest that a search found in this cell."]}, "run_times": {"this_property": ["r²SCAN+U+rVV10 single point with electric field gradients (24 atoms, 64 k-points, spin-polarised): 5.2 min on 16 vCPUs (Intel Xeon).", "r²SCAN+U+rVV10 single point (24 atoms, 64 k-points, spin-polarised): 5.7 min on 16 vCPUs (Intel Xeon).", "Together these used 2.9 vCPU-hours."]}}